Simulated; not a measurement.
{"property": "core-level binding energies and their shifts (XPS)", "surface": "bare TiN(100)", "species": "C4F6 (hexafluorobutadiene), after a reaction on the surface. It is split into C4F5 (bonded to the surface's Ti) and F (bonded to the surface's Ti). Within the adsorbate 1 C–F bond opened.", "structure_from": "r²SCAN+rVV10 in our DFT code relaxed it, after a search with a learned potential. That search was for the whole adsorbate and met this product on the way, so other products may lie lower, and the barrier to it wasn't calculated. In that functional it lies at -4.10 eV from the clean slab and the free adsorbate.", "series": ["Core levels of the products of the adsorption of the fluorocarbons on bare TiN(100), changing the carbon frame", "Core levels of the products of the adsorption of C4F6 on the metals, nitrides and oxides that meet in selective deposition, changing the surface"], "slab": "The slab was cut from the bulk crystal, with 4 atomic layers. The lowest 2 are held at the bulk's places. Here its cell has 52 Ti, 52 N, 6 F and 4 C in all, on 1.16 nm², which makes 0.86 of the added species per nm².", "definition": "A binding energy is the energy that takes one electron out of that atom's core shell, with the other electrons relaxed and the nuclei held, as in the main line of an X-ray photoelectron spectrum (XPS). It counts from the Fermi level. For a shift from a gas, the clean face's work function is added. A shift is this line less the other, so that a positive one is a higher binding energy. Its initial-state part is the change in the depth of the shell's Kohn–Sham level without a hole, and its final-state part is the rest, which is negative where the hole is better screened. Satellites, multiplets and vibrations are left out.", "method": "Plane-wave PAW DFT in VASP 6.6.1, in r²SCAN, RPBE and PBEsol, all on that one structure, with a cutoff of 450 eV, real-space projectors, Gaussian smearing of 0.15 eV, a Γ-centred 3×3 mesh, and the Coulomb kernel cut off across the vacuum. The PAW files are Ti_sv, N_GW, F and C. Each energy is the difference of two self-consistent total energies, with and without the hole (ΔSCF). The hole is spherical and has no spin, and the rest of the core is frozen. The runs have no spin. The electron goes to the Fermi level. Our own classical correction, for a charge and its mirror image with the calculated dipole, takes out the repulsion of the hole's periodic images. Charges are Bader's, from critic2, and count the hole's own. They're only a rough guide to a shift, since a hole makes its atom's basin swell, and the border between two atoms of one element moves easily. So a species' gain of Bader electrons overstates what the hole draws from the slab, most of all where its atom is bonded to the surface. A bond here is a distance within about 0.4 Å of the sum of two covalent radii.", "scale": "The calculation gives only differences, so each functional is made to match one measured line of each element, which no shift depends on: F 1s at 694.31 eV in HF gas (as given by Beach, 1985); C 1s at 290.84 eV in CH4 gas (as given by Wang and Chong, 2025); Ti 2p3/2 at 453.8 eV from the Fermi level in titanium (as given by the X-Ray Data Booklet); N 1s at 405.52 eV in NH3 gas (as given by Jana and Herbert, 2023).", "known_errors": "Our lab check was on faces of metals, clean and with atoms or small molecules. r²SCAN missed 19 measured shifts of the substrate's own top atoms by 0.07 eV on average, or 20% of their mean size (RPBE by 0.06 eV and PBEsol by 0.06 eV), and by 0.1 at most, and had the right sign in 15 of the 15 of 0.2 eV or more. It missed 34 binding energies by 0.20 eV on average, or 0.05% (RPBE by 0.26 eV and PBEsol by 0.27 eV), and by 0.7 at most. In a change of those from one species or surface to another it missed by 0.29 eV, or 23% of the changes' mean size. That met our own marks. It had no case like this one, with such a species on this sort of substrate, so these values' errors may be larger. The scale of Ti is set in a metallic crystal, and carries over to other materials less well. On such scales r²SCAN's binding energies of gases were off from measurements by -0.1 to +0.1 eV for Sn, -1.2 to -0.3 eV for Ti, -1.1 to -0.3 eV for Cr, +0.3 to +0.4 eV for Fe and +0.2 to +0.9 eV for Co (at most 0.3%), and no other element was tested. A distance between such a line and another element's has that error too, and shifts between like compounds should be surer. On the molecules by which we chose the PAW files, r²SCAN's shifts differed on average from those of all-electron PySCF, whose whole core relaxes, by 0.03 eV for F (3%; 8 molecules; 0.01 eV in the final-state part alone), 0.05 eV for C (1%; 10 molecules; 0.03 eV in the final-state part alone), 0.09 eV for Ti (3%; 3 molecules; 0.10 eV in the final-state part alone) and 0.04 eV for N (1%; 8 molecules; 0.02 eV in the final-state part alone). In tests on Al, Cu or Ru, a line moved by 0.02 eV on average and 0.07 at most with the holes twice as far apart, at the same coverage (6 holes, in PBEsol); by 0.01 eV on average and 0.02 at most with a finer k-mesh (6 holes, in PBEsol); by 0.04 eV on average and 0.14 at most with a cutoff of 600 eV and exact projectors (6 holes, in r²SCAN). At the top of a tall species the holes' distance moved one by 0.11 eV. No thicker slab of a metal was tested. No shift of a surface species from a free molecule was checked against measurements, and such a one also has the error of the face's vacuum level. The lines are for this coverage, and include the field of the species in the other cells. In three PBEsol tests outside metals, a quarter of the coverage moved a line by 0.14 to 0.37 eV, or 14 to 27% of the species' change to the vacuum level. A line also depends on its structure: bonds 0.02 Å shorter moved one molecule's Hf 4f by 0.22 eV.", "substrate": {"about": "Its own lines are of a hole in a supercell of 128 atoms of the bulk crystal, at the slab's calculated lattice. The scales' crystals have lattices of their own, so even a pure metal's line can differ a little from the one that sets its scale.", "binding_energy_eV": {"Ti 2p3/2": {"r²SCAN": 454.73, "RPBE": 454.75, "PBEsol": 454.76}, "N 1s": {"r²SCAN": 397.22, "RPBE": 397.22, "PBEsol": 397.43}}, "clean_face's_work_function_eV": {"r²SCAN": 2.71, "RPBE": 2.63, "PBEsol": 2.91}, "work_function_with_the_species_in_r²SCAN_eV": 3.94}, "lines": [{"line": "F 1s", "atom": "F1", "which_is": "F, bonded to Ti of the surface", "atoms_like_it_with_itself": 1, "bond_lengths_ang": {"surface Ti": [1.81]}, "height_over_the_clean_face's_outermost_heavy_atom_ang": 1.9, "binding_energy_eV": {"r²SCAN": 683.94, "RPBE": 683.83, "PBEsol": 683.87}, "shifts": [{"from": "free C4F6's F bonded to C (the mean of 4 such atoms, at 694.78 eV in r²SCAN)", "eV": {"r²SCAN": -8.13, "RPBE": -8.12, "PBEsol": -7.98}, "initial-state_part_in_r²SCAN_eV": -4.75, "final-state_part_in_r²SCAN_eV": -3.38}], "in_r²SCAN": {"bader_charge_without_and_with_the_hole_e": [-0.68, 0.0], "species'_gain_of_bader_electrons_with_the_hole": 0.39, "correction_for_the_hole's_images_already_included_eV": -0.03}}, {"line": "C 1s", "atom": "C2", "which_is": "C in C4F5, bonded to 2 C, and to Ti of the surface", "atoms_like_it_with_itself": 1, "bond_lengths_ang": {"C": [1.32, 1.43], "surface Ti": [2.2]}, "height_over_the_clean_face's_outermost_heavy_atom_ang": 2.2, "binding_energy_eV": {"r²SCAN": 284.18, "RPBE": 284.06, "PBEsol": 284.2}, "shifts": [{"from": "free C4F6's C bonded to 2 C and F", "eV": {"r²SCAN": -7.27, "RPBE": -7.17, "PBEsol": -6.99}, "initial-state_part_in_r²SCAN_eV": -4.59, "final-state_part_in_r²SCAN_eV": -2.68}], "in_r²SCAN": {"bader_charge_without_and_with_the_hole_e": [0.16, -1.22], "species'_gain_of_bader_electrons_with_the_hole": 0.63, "correction_for_the_hole's_images_already_included_eV": -0.04}}, {"line": "F 1s", "atom": "F3", "which_is": "F in C4F5, bonded to C, and to Ti of the surface", "atoms_like_it_with_itself": 1, "bond_lengths_ang": {"C": [1.42], "surface Ti": [2.32]}, "height_over_the_clean_face's_outermost_heavy_atom_ang": 2.2, "binding_energy_eV": {"r²SCAN": 687.57, "RPBE": 687.34, "PBEsol": 687.37}, "shifts": [{"from": "free C4F6's F bonded to C (the mean of 2 such atoms, at 693.71 eV in r²SCAN)", "eV": {"r²SCAN": -3.43, "RPBE": -3.55, "PBEsol": -3.43}, "initial-state_part_in_r²SCAN_eV": -0.99, "final-state_part_in_r²SCAN_eV": -2.44}], "in_r²SCAN": {"bader_charge_without_and_with_the_hole_e": [-0.69, -0.02], "species'_gain_of_bader_electrons_with_the_hole": 0.5, "correction_for_the_hole's_images_already_included_eV": -0.03}}, {"line": "F 1s", "atom": "F4", "which_is": "F in C4F5, bonded to C", "atoms_like_it_with_itself": 4, "bond_lengths_ang": {"C": [1.31]}, "height_over_the_clean_face's_outermost_heavy_atom_ang": 4.5, "doubt": "With a hole in every cell the work function is under 2 eV, so the species probably draws too many electrons. In one such test, putting the holes twice as far apart cut those by 30%, and the line by 0.11 eV. The hole draws much of an electron from the slab, although it lies over 4 Å above the surface. That state may be weak in a spectrum, whose main line would then lie higher.", "binding_energy_eV": {"r²SCAN": 688.69, "RPBE": 688.54, "PBEsol": 688.52}, "shifts": [{"from": "free C4F6's F bonded to C (the mean of 4 such atoms, at 694.78 eV in r²SCAN)", "eV": {"r²SCAN": -3.38, "RPBE": -3.4, "PBEsol": -3.33}, "initial-state_part_in_r²SCAN_eV": -1.82, "final-state_part_in_r²SCAN_eV": -1.56}], "in_r²SCAN": {"bader_charge_without_and_with_the_hole_e": [-0.66, 0.04], "species'_gain_of_bader_electrons_with_the_hole": 0.56, "range_of_the_like_atoms'_initial-state_shifts_from_this_one_eV": [-0.24, 0.08], "correction_for_the_hole's_images_already_included_eV": -0.19}}, {"line": "C 1s", "atom": "C5", "which_is": "C in C4F5, bonded to 2 C and F", "atoms_like_it_with_itself": 1, "bond_lengths_ang": {"C": [1.33, 1.43], "F": [1.42]}, "height_over_the_clean_face's_outermost_heavy_atom_ang": 2.8, "binding_energy_eV": {"r²SCAN": 287.42, "RPBE": 287.15, "PBEsol": 287.23}, "shifts": [{"from": "free C4F6's C bonded to 2 C and F", "eV": {"r²SCAN": -4.03, "RPBE": -4.07, "PBEsol": -3.97}, "initial-state_part_in_r²SCAN_eV": -1.68, "final-state_part_in_r²SCAN_eV": -2.35}], "in_r²SCAN": {"bader_charge_without_and_with_the_hole_e": [0.51, -0.66], "species'_gain_of_bader_electrons_with_the_hole": 0.71, "correction_for_the_hole's_images_already_included_eV": -0.04}}, {"line": "C 1s", "atom": "C6", "which_is": "C in C4F5, bonded to C and 2 F", "atoms_like_it_with_itself": 2, "bond_lengths_ang": {"C": [1.32], "F": [1.33, 1.36]}, "height_over_the_clean_face's_outermost_heavy_atom_ang": 2.9, "binding_energy_eV": {"r²SCAN": 288.38, "RPBE": 288.13, "PBEsol": 288.25}, "shifts": [{"from": "free C4F6's C bonded to 2 F and C", "eV": {"r²SCAN": -5.01, "RPBE": -4.95, "PBEsol": -4.81}, "initial-state_part_in_r²SCAN_eV": -2.11, "final-state_part_in_r²SCAN_eV": -2.9}], "in_r²SCAN": {"bader_charge_without_and_with_the_hole_e": [0.8, 0.12], "species'_gain_of_bader_electrons_with_the_hole": 0.76, "range_of_the_like_atoms'_initial-state_shifts_from_this_one_eV": [0.0, 0.19], "correction_for_the_hole's_images_already_included_eV": -0.02}}, {"line": "Ti 2p3/2", "atom": "Ti7", "which_is": "surface Ti bonded to 5 N, and to C of the species", "atoms_like_it_with_itself": 1, "bond_lengths_ang": {"N": [2.13, 2.13, 2.13, 2.13, 2.14], "species C": [2.2]}, "height_over_the_clean_face's_outermost_heavy_atom_ang": 0.0, "binding_energy_eV": {"r²SCAN": 454.94, "RPBE": 454.9, "PBEsol": 454.88}, "shifts": [{"from": "the substrate's own line", "eV": {"r²SCAN": 0.22, "RPBE": 0.15, "PBEsol": 0.12}, "initial-state_part_in_r²SCAN_eV": 0.2, "final-state_part_in_r²SCAN_eV": 0.02}], "in_r²SCAN": {"bader_charge_without_and_with_the_hole_e": [1.9, 1.52], "correction_for_the_hole's_images_already_included_eV": 0.0}}, {"line": "Ti 2p3/2", "atom": "Ti8", "which_is": "surface Ti bonded to 5 N, and to F of the species", "atoms_like_it_with_itself": 1, "bond_lengths_ang": {"N": [2.04, 2.12, 2.12, 2.12, 2.13], "species F": [2.32]}, "height_over_the_clean_face's_outermost_heavy_atom_ang": -0.1, "binding_energy_eV": {"r²SCAN": 454.94, "RPBE": 454.93, "PBEsol": 454.93}, "shifts": [{"from": "the substrate's own line", "eV": {"r²SCAN": 0.21, "RPBE": 0.18, "PBEsol": 0.18}, "initial-state_part_in_r²SCAN_eV": 0.32, "final-state_part_in_r²SCAN_eV": -0.11}], "in_r²SCAN": {"bader_charge_without_and_with_the_hole_e": [1.88, 1.5], "correction_for_the_hole's_images_already_included_eV": 0.0}}, {"line": "Ti 2p3/2", "atom": "Ti9", "which_is": "surface Ti bonded to 5 N, and to F of the species", "atoms_like_it_with_itself": 1, "bond_lengths_ang": {"N": [2.12, 2.13, 2.13, 2.13, 2.26], "species F": [1.81]}, "height_over_the_clean_face's_outermost_heavy_atom_ang": 0.1, "binding_energy_eV": {"r²SCAN": 455.65, "RPBE": 455.57, "PBEsol": 455.56}, "shifts": [{"from": "the substrate's own line", "eV": {"r²SCAN": 0.92, "RPBE": 0.82, "PBEsol": 0.8}, "initial-state_part_in_r²SCAN_eV": 0.86, "final-state_part_in_r²SCAN_eV": 0.06}], "in_r²SCAN": {"bader_charge_without_and_with_the_hole_e": [2.05, 1.69], "correction_for_the_hole's_images_already_included_eV": 0.0}}], "agreement_of_the_functionals": {"shifts_whose_sign_they_agree_on": 9, "shifts_whose_sign_they_disagree_on": 0, "their_mean_span": "0.13 eV, or 4% of the shifts' mean size"}, "clean_face's_top_atoms'_binding_energies_in_r²SCAN_eV": ["Ti bonded to 5 N, 0.2 Å deep: 454.80", "Ti bonded to 6 N, 2.2 Å deep: 454.55"], "structure": {"about": "In Å, with z along the outward normal. The atoms with lines are numbered, and the rest of the species and the slab's nearest atoms follow.", "cell_ang": [[10.77, 0.0, 0.0], [0.0, 10.77, 0.0], [0.0, 0.0, 21.0]], "atoms": ["F1 0.00 0.00 0.00", "C2 -1.59 -2.58 0.23", "F3 0.32 -4.06 0.22", "F4 0.00 -1.41 2.52", "C5 -0.36 -2.99 0.84", "C6 -2.55 -2.02 0.95", "Ti7 -1.71 -2.58 -1.97", "Ti8 0.77 -4.24 -2.05", "Ti9 -0.05 -0.08 -1.81", "F 1.59 -2.85 2.13", "C 0.37 -2.44 1.80", "F -3.66 -1.43 0.42", "F -2.65 -1.85 2.26", "N 0.77 -4.22 -4.09", "N 0.38 -2.15 -2.02", "N 1.19 -6.31 -1.96", "N -1.31 -4.66 -2.03", "N 2.04 0.33 -2.01", "N -0.47 2.00 -2.01", "N 2.85 -3.82 -1.97", "N -3.79 -3.00 -2.01", "N -2.12 -0.49 -2.02", "N -1.71 -2.57 -4.11", "N -0.05 -0.09 -4.07", "Ti -4.19 -0.93 -2.07", "Ti -1.29 -4.62 -4.13", "Ti 1.19 -6.30 -4.11", "Ti 2.83 -3.82 -4.11", "Ti 0.34 -2.14 -4.11", "Ti -0.88 -6.71 -2.12", "Ti 1.60 2.39 -2.12", "Ti 3.26 -5.88 -2.11", "Ti -3.37 -5.06 -2.12", "Ti -3.76 -2.98 -4.12", "Ti -2.10 -0.52 -4.12", "Ti -2.53 1.57 -2.12", "Ti 2.44 -1.75 -2.11"]}, "run_times": ["the ground state of a slab in VASP, in PBEsol and then RPBE and then r²SCAN (114 atoms): 3,998 s on 16 vCPUs (AMD EPYC).", "a core hole of a slab in VASP, in PBEsol and then RPBE and then r²SCAN, 9 runs (114 atoms): 2,203 to 5,997 s each on 16 vCPUs (AMD EPYC)."]}